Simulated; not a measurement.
{"formula": "SrFeP2O7", "space_group": "P2_1/c", "property": "orbital make-up of the electronic states", "method": {"name": "r²SCAN+U (U = 2.5 eV on Fe), with Löwdin's projections of the states", "program": "our DFT code", "known_error": "In our tests on eleven compounds of Cr to Ni, VASP's U, which acts on other orbitals than our DFT code's, gave the d states 1 to 9 points more of the valence edge, in one made the lowest empty state another band's, and moved the d states' centre up by up to 0.4 eV and the anion's p down by up to 0.6 in the five where those were compared, while another choice of orbitals often changes a share by 10 to 60% of itself."}, "notes": ["Our DFT code projects the states on free atoms' orbitals, made orthogonal by Löwdin's method, and our own script averages over energy, so counts and shares are approximate.", "A shell's centre is the mean energy of the middle 80% of its filled states, over all its element's atoms, and its marks are the means around their 10% and 90% points. Its count includes its share of the bonds, so a formally empty shell has one too.", "Energies are from the valence-band top, and states are counted down to −12 eV. A shell may have gaps between its marks, so its centre is a mean and needn't be a level. Weight in a distant band can pull a mark far out, and the centre too.", "The U lowers the filled states of the shell that it acts on and raises the empty ones, so these figures depend on its size.", "The shares of the highest filled and the lowest empty state are means over any states that are degenerate with them. Those within 0.3 eV can differ, since a flatter band nearby can outweigh that state.", "The rest of the states lies in shells that aren't named, such as most elements' outer s, or in no orbital, as between the atoms. Most metals' empty p shells aren't projected on, so their neighbours' counts and shares take in part of that weight.", "The empty d shell of Sr is projected on for the shares, and not for the counts.", "The d shell of Sr is wide enough to take in part of the neighbours' states, so its weight in the filled states can be too high.", "The remaining notes are on the crystal's structure and ground state.", "In our tests on oxides, the gap in r²SCAN with a U missed measured ones by 0.5 eV on average, and was about as often too wide as too narrow.", "r²SCAN+U can choose the wrong magnetic order, or give one to a crystal that really has none."], "caution": "Some of these results are doubtful; see the notes after them.", "structure": {"cell": {"a": 5.378, "b": 8.264, "c": 13.79, "beta": 112.6}, "sites": [["Sr", "4e", 0.0644, 0.161, 0.2782], ["Fe", "4e", 0.4262, 0.1498, 0.6055], ["P", "4e", 0.2056, 0.6995, 0.0188], ["P", "4e", 0.4129, 0.5366, 0.6644], ["O", "4e", 0.0615, 0.1687, 0.4703], ["O", "4e", 0.1985, 0.6839, 0.9078], ["O", "4e", 0.2819, 0.6197, 0.7318], ["O", "4e", 0.2857, 0.0602, 0.7943], ["O", "4e", 0.2865, 0.6144, 0.5489], ["O", "4e", 0.3266, 0.1397, 0.151], ["O", "4e", 0.4322, 0.5976, 0.0977]], "relaxed_in": "r²SCAN+U (U = 2.5 eV on Fe)", "starting_structure": "a measured one from the Crystallography Open Database"}, "values": {"filled_shells": {"Fe 3d": {"electrons_per_atom": 6.2, "centre_eV": -3.24, "lower_mark_eV": -6.1, "upper_mark_eV": -0.3}, "P 3p": {"electrons_per_atom": 1.1, "centre_eV": -6.83, "lower_mark_eV": -10.1, "upper_mark_eV": -4.1}, "O 2p": {"electrons_per_atom": 5.1, "centre_eV": -4.45, "lower_mark_eV": -7.9, "upper_mark_eV": -2.2}}, "shares_within_0.3_eV_of_the_valence_band_top_percent": {"Fe 3d": 91, "O 2p": 7, "the rest": 2}, "shares_within_0.3_eV_of_the_conduction_band_bottom_percent": {"Fe 3d": 92, "O 2p": 3, "Sr 4d": 1, "P 3p": 1, "the rest": 3}, "shares_of_the_highest_filled_state_percent": {"Fe 3d": 90, "O 2p": 8, "the rest": 2}, "shares_of_the_lowest_empty_state_percent": {"Fe 3d": 93, "O 2p": 3, "Sr 4d": 2, "P 3p": 1, "the rest": 2}}, "ground_state": {"method": "r²SCAN+U", "program": "our DFT code", "energy_above_hull_meV_per_atom": 0, "magnetic_order": "antiferromagnetic"}, "notes_on_the_results": {"notes": ["What a shell has below the lowest energy that is counted, as in the 2s bands of N, O and F, is left out, so its count can be short. That limit may run through a band here, so the marks and centres of P 3p may depend on it.", "The remaining notes are on the crystal's structure and ground state.", "The electrons with a U may settle in several states, and this is the lowest that a search found in this cell."]}, "run_times": {"this_property": ["Our DFT code, r²SCAN+U single point with density of states, 2 runs (44 atoms, 45 k-points, 385-point k-mesh for the density of states, spin-polarised): 15 to 18 min each on 16 vCPUs (AMD EPYC).", "Of these, the runs added for the analysis of the shells (methods run: r²SCAN+U) used 3.9 vCPU-hours.", "Of these, the runs added for the analysis of the band edges (methods run: r²SCAN+U) used 4.8 vCPU-hours.", "A calculation may also rest on runs that weren't added for it."]}}